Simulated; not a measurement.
{"formula": "EuAgP", "space_group": "P6_3/mmc", "property": "plasma frequency and Fermi velocity", "method": {"name": "r²SCAN", "program": "The DFT code and BoltzTraP2 26.3.1", "known_error": "In our tests on 28 metals, its plasma frequencies missed the measured ones by 13% in the median and were mostly too high, most of all in the magnets Fe and FeSn, at 1.7 and 2.6 times the measured."}, "notes": ["BoltzTraP2 interpolated the bands from 336 irreducible k-points. The sums over the Fermi surface are at 300 K, without spin–orbit coupling. The plasma frequency is Drude's, unscreened. All electrons are taken to have one mean free path λ, which isn't calculated. Correlations that make electrons heavier are left out.", "r²SCAN puts europium's filled 4f states too high, so the real crystal may be a semiconductor, with no Fermi surface.", "These are the figures of the magnetic order that is given, and can change much with that order.", "The remaining notes are on the crystal's structure and ground state.", "r²SCAN can make the volume of a compound of divalent Eu 5% too small.", "r²SCAN can choose the wrong magnetic order in a metal."], "caution": "Some of these results are doubtful; see the notes after them.", "values": {"plasma_frequency_eV": 1.21, "rms_fermi_velocity_1e5_m_per_s": 3.44, "resistivity_times_mean_free_path_1e-16_ohm_m2": 127, "lowest_plasma_frequency_eV": 0.57, "highest_plasma_frequency_eV": 1.42, "resistivity_times_mean_free_path_along_best_axis_1e-16_ohm_m2": 95.3, "resistivity_times_mean_free_path_along_worst_axis_1e-16_ohm_m2": 386, "spin_polarisation_of_current_percent": 100}, "structure": {"cell": {"a": 4.375, "c": 8.009}, "sites": [["Eu", "2a", 0, 0, 0], ["Ag", "2c", "1/3", "2/3", 0.25], ["P", "2d", "1/3", "2/3", 0.75]], "relaxed_in": "r²SCAN", "starting_structure": "a measured one from the Crystallography Open Database"}, "ground_state": {"method": "r²SCAN", "program": "dft", "energy_above_hull_meV_per_atom": 0, "magnetic_order": "ferromagnetic"}, "notes_on_the_results": {"notes": ["The plasma frequency is 1.42 eV in the ab plane and 0.57 along c, with a root mean square of 1.21.", "The resistivity times λ is 95.3 × 10⁻¹⁶ Ω m² in the ab plane and 386 along c, with a harmonic mean of 127.", "The mean plasma frequency is 1.21 eV for the majority spin and 0.00 eV for the minority spin, which add in squares. In these sums the two spins have 0.10 and 0.00 states per eV and atom. With one relaxation time, the current's spin polarisation is 100%, in favour of the majority spin.", "In this method it has few carriers, whose number rests on a slight overlap of the bands, so these figures are only rough.", "The remaining notes are on the crystal's structure and ground state.", "r²SCAN puts europium's filled 4f states too high, which often closes a gap, and then makes its magnetic order unreliable. In that functional the crystal's electrons nearly fill whole bands, so the real one may well be a semiconductor."]}, "run_times": {"this_property": ["r²SCAN single point with band energies (6 atoms, 726 k-points, bands at 64 k-points, spin-polarised): 19 s on 4 vCPUs (AMD EPYC).", "r²SCAN single point with band energies, 4 runs (6 atoms, 726 k-points, spin-polarised): from 10 s (bands at 135 k-points) to 22 s (bands at 320 k-points) on 16 vCPUs (AMD EPYC), summing to 67 s.", "BoltzTraP2, band interpolation and Boltzmann transport, 3 runs (6 atoms, 19 bands): from 9 s (135 irreducible k-points) to 12 s (336 irreducible k-points) on 4 vCPUs (Intel Xeon), summing to 31 s.", "Together these used 21 vCPU-minutes."]}}